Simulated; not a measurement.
{"formula": "TlZnMoF6", "space_group": "Imma", "property": "band gap", "method": {"name": "HSE06, without phonons or spin–orbit coupling", "program": "dft", "known_error": "In our one test on a magnet of a 4d or 5d metal HSE06's gap was about 2 eV wider than the measured one, and in 44 magnetic insulators of 3d metals it missed by 0.7 eV on average."}, "notes": ["Spin–orbit coupling, which is left out, may narrow this gap.", "In our tests on 202 insulators with thallium, it took 0.15 eV off the gap in the median, and up to 1.0.", "Excitations within a partly filled d shell can absorb light far below this gap.", "An atomic sphere holds only a third to three quarters of a 4d or 5d ion's spin.", "Coordinates of k are in the reciprocal axes of the conventional cell.", "The remaining notes are on the crystal's structure and ground state.", "The gap in r²SCAN+U may be too narrow, but a U on Mo or W can also open a gap in a crystal that is really a metal.", "r²SCAN+U can choose the wrong magnetic order, or give one to a crystal that really has none."], "values": {"band_gap_eV": 3.22, "gap_type": "indirect", "valence_top_at": "zone-boundary point k = (0, 0.5, 0.5)", "conduction_bottom_at": "zone-boundary point k = (0, 0, 1)", "least_direct_gap_eV": 3.27, "least_direct_gap_at": "zone-boundary point k = (0, 0, 1)", "band_gap_with_spin_orbit_eV": null, "sizes_of_the_largest_moments_within_atomic_spheres_μB": {"Mo": 1.74}}, "structure": {"cell": {"a": 7.404, "b": 7.649, "c": 10.774}, "sites": [["Tl", "4e", 0, 0.25, 0.5434], ["Zn", "4c", 0.25, 0.25, 0.25], ["Mo", "4a", 0, 0, 0], ["F", "4e", 0, 0.25, 0.3058], ["F", "4e", 0, 0.25, 0.9245], ["F", "16j", 0.2112, 0.0651, 0.1153]], "relaxed_in": "r²SCAN+U (U = 2.7 eV on Mo)", "starting_structure": "a calculated one from the Alexandria database"}, "ground_state": {"method": "r²SCAN+U", "program": "dft", "energy_above_hull_meV_per_atom": 9, "band_gap_eV": 3.25, "band_gap_with_spin_orbit_eV": 2.93, "magnetic_order": "antiferromagnetic"}, "notes_on_the_results": {"notes": ["HSE06 with spin–orbit coupling isn't set up here for magnets. The change that the coupling makes in r²SCAN+U would leave a gap of 2.90 eV, but what it does to this partly filled shell there needn't hold in HSE06."]}, "run_times": {"this_property": ["HSE06 single point with band energies (18 atoms, 16 k-points, bands at 2 k-points, spin-polarised): 30 s on 16 vCPUs (Intel Xeon).", "PBEsol+U single point (18 atoms, 2×2×2 k-mesh, spin-polarised): 10 s on 4 vCPUs (Intel Xeon).", "HSE06 single point (18 atoms, 16 k-points, spin-polarised): 15 s on 16 vCPUs (Intel Xeon).", "Together these used 13 vCPU-minutes."]}}